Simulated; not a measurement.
{"formula": "Rb2PbNp2Se6", "space_group": "C2/m", "property": "relaxed structure and formation energy", "method": {"name": "r²SCAN+rVV10", "program": "dft", "known_error": "On compounds of Pa to Cm in our tests, with or without rVV10, it missed over 50 measured formation enthalpies by 0.07 to 0.08 eV per atom and 147 volumes by 2.2% on average."}, "notes": ["A learned potential took the relaxation's first steps, and DFT finished it. No distortion of lower symmetry was looked for, except any that an order of spins or orbitals brings, so the crystal may be unstable against one.", "The values with spin–orbit coupling rest on a further run, with no atom moved and the spins started along c. All the others leave it out. With Pa to Cm we haven't tested the coupling's effect on the formation energy against measurement, and it can differ much between functionals and between programs.", "The hull is built from a list of measured and predicted phases of these elements, in the same method. Most of those were relaxed by a learned potential and then loosely by DFT, which in a few left the potential's cell as it was.", "In our tests the cohesive energies of Th to Cm missed by up to 1 eV per atom.", "Without spin–orbit coupling, which lowers free atoms of Tl, Pb, Bi and Po, the cohesive energy is too high.", "A label such as Se1 counts that element's sites, in the structure's order.", "The formation energy is relative to bcc Rb, fcc Pb, α-Np and trigonal Se.", "Our list of phases has no other structure of this formula, so none was compared.", "A partly filled 5f shell has several states in r²SCAN, and a calculation can end in one that is up to 0.1 eV per atom above the lowest, with another gap and another ranking of the magnetic orders.", "The moments on neptunium are the spins alone, without the orbital moment, which opposes the spin and is usually as large or larger. The real moments on neptunium, and their order, may be quite different, or they may vanish.", "Neptunium has no stable isotope, so this crystal is radioactive.", "r²SCAN+rVV10 can choose the wrong magnetic order, or give one to a crystal that really has none."], "caution": "Some of these results are doubtful; see the notes after them.", "structure": {"cell": {"a": 7.333, "b": 12.798, "c": 8.271, "beta": 105.87}, "sites": [["Rb", "4g", 0, 0.1573, 0], ["Pb", "2c", 0, 0, 0.5], ["Np", "4h", 0, 0.3341, 0.5], ["Se", "4i", 0.2986, 0, 0.3012], ["Se", "8j", 0.2383, 0.1794, 0.6962]], "relaxed_in": "r²SCAN+rVV10", "before_relaxation": {"source": "a calculated one from the Alexandria database", "space_group": "C2/m", "cell": {"a": 7.349, "b": 12.869, "c": 8.417, "beta": 105.69}, "sites": [["Rb", "4g", 0, 0.1587, 0], ["Pb", "2c", 0, 0, 0.5], ["Np", "4h", 0, 0.3343, 0.5], ["Se", "4i", 0.3017, 0, 0.3051], ["Se", "8j", 0.2376, 0.1806, 0.6917]]}}, "values": {"formation_energy_eV_per_atom": -1.454, "energy_above_hull_meV_per_atom": 0, "cohesive_energy_eV_per_atom": 4.25, "band_gap_eV": 1.0, "gap_is_direct": false, "least_direct_gap_eV": 1.02, "density_g_per_cm3": 5.9, "volume_Å3_per_atom": 33.94, "magnetic_order": "antiferromagnetic", "kind_of_order_is_decided_in_this_method": true, "net_moment_μB_per_formula_unit": 0.0, "formation_energy_with_spin_orbit_eV_per_atom": -1.428, "band_gap_with_spin_orbit_eV": 0.91, "dimensions_of_bonding": 3, "is_polar": false, "nearest_neighbours_Å": {"Np–Se": 2.84, "Pb–Se": 3.07, "Rb–Se": 3.42}, "neighbours": {"Rb": "6 Se (2 at 3.42, 2 at 3.44 and 2 at 3.47 Å) [RbSe₆ octahedron, angles 73 to 109°]", "Pb": "6 Se (4 at 3.07 and 2 at 3.08 Å) [PbSe₆ octahedron, angles 83 to 97°]", "Np": "6 Se at 2.84 Å [NpSe₆ octahedron, angles 83 to 93°]", "Se1": "2 Np at 2.84 Å, 1 Pb at 3.08 Å and 2 Rb at 3.47 Å", "Se2": "2 Np at 2.84 Å, 1 Pb at 3.07 Å and 2 Rb at 3.42 and 3.44 Å"}, "lowest_mixture_of_other_formulas": [{"formula": "RbNpSe2", "space_group": "R-3m", "share_of_atoms": 0.364, "formation_energy_eV_per_atom": -1.794, "structure_is_from": "Alexandria"}, {"formula": "RbNp2Se6", "space_group": "Immm", "share_of_atoms": 0.273, "formation_energy_eV_per_atom": -1.401, "structure_is_by_analogy": true}, {"formula": "PbSe", "space_group": "Fm-3m", "share_of_atoms": 0.182, "formation_energy_eV_per_atom": -0.669, "structure_is_from": "the Materials Project"}, {"formula": "Rb2NpSe3", "space_group": "C2/m", "share_of_atoms": 0.182, "formation_energy_eV_per_atom": -1.604, "structure_is_from": "Alexandria"}], "energy_above_that_mixture_meV_per_atom": -7}, "notes_on_the_results": {"notes": ["Through its 6 Se, Pb shares edges with 6 Np. Through its 6 Se, Np shares edges with 3 Pb and 3 Np. That count leaves out Rb.", "Its gap is called direct or indirect in the zone of the magnetic cell, which is twice as large as the crystal's primitive cell and folds its bands. r²SCAN puts the filled 5f levels of neptunium too high and the empty ones too low, so the real gap may be much wider than r²SCAN's.", "Spin–orbit coupling changes the gap by at most a third, and on average narrows the direct gaps by under a third of the least one, so the bands are taken not to be inverted by it. Its band edges weren't searched for again with spin–orbit coupling, so its gap with that may be too wide."]}, "run_times": {"relaxation_and_ground_state": ["The learned potential PET-OMat, first guess at the structure, which DFT may not use (11 atoms): 8 s on 4 vCPUs (AMD EPYC).", "r²SCAN+rVV10 single point (11 atoms, 30 k-points, spin-polarised): 4.2 min on 4 vCPUs (Intel Xeon).", "r²SCAN+rVV10 single point, 17 runs (spin-polarised): from 28 s (11 atoms, 120 k-points, light settings) to 12 min (22 atoms, 64 k-points, light settings) on 16 vCPUs, summing to 44 min.", "r²SCAN+rVV10 relaxation, 2 runs (spin-polarised): 6.2 min (22 atoms, 24 k-points, 5 steps) and 7.5 min (11 atoms, 100 k-points, 6 steps) on 16 vCPUs (Intel Xeon).", "r²SCAN+rVV10 single point with band energies, 3 runs (22 atoms, spin-polarised): from 2.8 min (12 k-points, bands at 15 k-points) to 10 min (60 k-points, bands at 102 k-points) on 16 vCPUs (Intel Xeon), summing to 22 min.", "r²SCAN+rVV10+SOC single point with band energies (22 atoms, 12 k-points, bands at 15 k-points): 14 min on 16 vCPUs (AMD EPYC).", "Together these used 25 vCPU-hours."]}}